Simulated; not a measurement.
{"what": "The passage of one HCl molecule from the gas through monolayer h-BN with a six-atom hole (one ring) whose 6 rim atoms each carry one H.", "series": ["Gases through monolayer h-BN with a six-atom hole (one ring) whose 6 rim atoms each carry one H (the gas changes)", "HCl through openings in monolayer h-BN (the opening changes)", "HCl through sheets with a six-atom hole (one ring) whose 6 rim atoms each carry one H (the sheet changes)"], "method": "Plane-wave PAW DFT in VASP 6.6.1, with Gaussian smearing of 0.01 eV, and a correction of the energy for the cell's dipole. Structures, and every value that names no other method, are from r²SCAN+rVV10 on Γ alone, at its own lattice constant. Structures, paths and vibrations are on quicker settings (450 eV, coarser grids and softer datasets), and the values under energies are single points at 500 eV. At each minimum and top the next lower total moment was tried too. So was the next higher, if the free guest and the empty sheet have that much, if moments were opposed, or if the gap for turning a spin was under 1.2 eV. Where a low-lying state had two or more unpaired electrons on separate atoms, one start with those opposed was tried as well. The values of HSE06+D3(BJ), rev-vdW-DF2, RPBE+D3(0) are single points at those structures, from r²SCAN+rVV10's lowest spin state and any of another total within 0.4 eV, and not their own minima or saddles. D3 is added by the library dftd3, with no three-body term. The periodic cell is neutral, with one guest, and the sheet free-standing, with no substrate or field. Spin is collinear, with no spin–orbit coupling. Energies are static, with no zero-point or thermal terms, except where they say so.", "search": "The learned potential PET-MAD-S 1.6 proposed the structures. It relaxed the gas from 36 random places and turns within the sheet, each at a fixed height and within 3.1 Å of the defect's middle, and from ten above it. From 4 of the lowest of those in which the gas and the sheet stayed whole, it pulled the gas out to both sides, which gave 3 whole ways through. r²SCAN+rVV10 followed the lowest 2 unlike ones from end to end, by our own optimiser: each image was relaxed across the path, with a spring to its proposed place, and the saddles of any highest humps were then converged with no spring. A saddle's order was tested only in the gas's own vibrations. Minima were relaxed in r²SCAN+rVV10 with every atom free and the cell fixed. No way was tried on which the gas comes out in pieces or changes atoms with the sheet, and reactions weren't searched for, so a lower route or minimum may exist.", "lab_check": "This kind missed four of its five marks against measurements, in r²SCAN+rVV10, one of them only for want of two rates. The barriers out of bilayer silica's cage for Ar, Kr and Xe are 1% under, 11% over and 22% over those that we infer from release temperatures on Ru (Zhong et al., Adv. Funct. Mater. 29, 1806583), so their rise from Ar to Xe is 57% too steep. Ten wells on graphene are 19% deeper in all than values scaled from graphite's, and neon's twice as deep. Three wells' heights are within 4%. Of twelve measured limits on rates through perfect sheets, ten are met, and for two we have no rate. We found no measured barrier for a known vacancy, boundary or hole, so those are unchecked.", "known_errors": "The search can miss a lower path or minimum. Eight random cases were searched again, harder and from another seed: seven gave the same within 2 meV, and one a top 16% higher. In cells 1.8 times as large, three cases on graphene and h-BN had tops and wells within 7%. The other functionals are at the main one's lattice constant, so part of their spread is strain. In graphene and h-BN, RPBE gains about 0.8 eV for each Å by which the sheet's bonds lengthen in all, which can be most of a low barrier, and rev-vdW-DF2 a third of that. On the chalcogenides that turns the relaxations' noise into up to 0.01 eV, or all of helium's well. ", "definitions": "Energies count from the free, relaxed gas and the empty sheet, unless they say otherwise. The path runs from above the sheet to below it. A height is that of the gas's centre of mass over the sheet's middle plane, as that lies about the opening. A well is a minimum in which the gas is whole, and none of its atoms lies within 1.2 times their covalent radii's sum of one of the sheet's. A minimum that fails that test counts as bonded, but for a noble gas's. The energy that is simply called the well's is that of the lowest before the path's first hump, or where the faces are alike, of any deeper one after its last, whose mirror image would come first. One within the opening is any between the first and last humps, and can lie outside the sheet. The contacts are the shortest, and the tightest for the atoms' covalent radii, and needn't be whole shells. An element's widening is the mean move, away from the gas and within the sheet's plane, of its atom that is nearest to the gas and any up to 0.3 Å further. A tilt is the angle of the line from its Cl to its H from the upward normal.", "empty_sheet": {"cell": "B33N33H6", "lattice_constant_A": 2.498, "faces_are_alike": true, "widest_straight_channel_radius_to_the_nuclei_A": 1.72, "buckling_A": 0.01, "cell_moment_muB": 0, "gap_between_the_cells_levels_at_Γ_eV": {"r²SCAN+rVV10": 4.93, "HSE06+D3(BJ)": 5.62}, "about": "It was relaxed from the lowest form that an earlier search, in our DFT code, had found from starts near the plain cut. One whose atoms have hopped to other sites could be lower.", "largest_move_as_the_opening_relaxed_A": 0.17}, "free_gas": {"bonds_A": ["Cl–H 1.276"], "moment_muB": 0}, "energies": {"top_over_the_free_gas_eV": {"r²SCAN+rVV10": 1.81, "HSE06+D3(BJ)": 1.92, "rev-vdW-DF2": 1.71, "RPBE+D3(0)": 1.61}, "well_over_the_free_gas_eV": {"r²SCAN+rVV10": -0.256, "HSE06+D3(BJ)": -0.215, "rev-vdW-DF2": -0.251, "RPBE+D3(0)": -0.279}, "top_over_the_well_eV": {"r²SCAN+rVV10": 2.07, "HSE06+D3(BJ)": 2.14, "rev-vdW-DF2": 1.96, "RPBE+D3(0)": 1.89}}, "agreement": {"top_over_the_free_gas": "The 4 functionals span 0.31 eV (17% of r²SCAN+rVV10's value), and agree on the sign.", "well_over_the_free_gas": "The 4 functionals span 0.064 eV (25% of r²SCAN+rVV10's value), and agree on the sign.", "note": "At the top the sheet's bonds are 0.45 Å longer in all than when it is empty. By a fit across our cases, that alone lowers RPBE+D3(0)'s value by about 0.4 eV, as the sheet isn't at its own lattice constant, so the spread here isn't that of the fully relaxed methods."}, "the_gas's_vibrations_per_cm": {"about": "Harmonic, with the sheet held still, and negative where imaginary. Those under about 100 are within the noise.", "free": [2961], "at_the_top": [180, 216, 382, 551, 2770], "along_the_path": -78}, "what_zero_point_energy_would_add_to_the_top_eV": 0.071, "rates": {"about": "Passages a second through one opening, from the gas at 1 bar, by harmonic transition-state theory with no tunnelling: the prefactor times exp(−top/kT). The prefactor has the ideal gas's free energy, and its vibrations and zero-point energy, free and at the top, with the sheet held still and soft or imaginary modes taken as at least 50 cm⁻¹. It counts one saddle, however many alike there are, and assumes that the opening is empty, so it's rough, by a factor of ten or more. A method whose rate would exceed that at which the gas arrives at the channel is left out.", "at_25_C": {"the_gas's_entropy_J_per_mol_K": 187, "log10_of_arrivals_per_s": 8.4, "log10_of_the_prefactor_per_s": 3.9, "log10_of_the_rate_per_s": {"r²SCAN+rVV10": -26.7, "HSE06+D3(BJ)": -28.6, "rev-vdW-DF2": -25.0, "RPBE+D3(0)": -23.3}, "spread_in_decades": 5.2}, "at_400_C": {"the_gas's_entropy_J_per_mol_K": 211, "log10_of_arrivals_per_s": 8.2, "log10_of_the_prefactor_per_s": 4.5, "log10_of_the_rate_per_s": {"r²SCAN+rVV10": -9.1, "HSE06+D3(BJ)": -9.9, "rev-vdW-DF2": -8.3, "RPBE+D3(0)": -7.6}, "spread_in_decades": 2.3}}, "well_before_the_top": {"height_A": 2.56, "from_the_axis_A": 1.25, "tilt_degrees": 139, "own_bonds_A": ["Cl–H 1.299"], "closest_contacts_A": ["H to N 2.03"], "bader_charge_e": -0.04, "largest_move_of_a_sheet_atom_A": 0.46, "cell_moment_muB": 0, "gap_between_the_cells_levels_at_Γ_eV": {"r²SCAN+rVV10": 4.97, "HSE06+D3(BJ)": 5.67}}, "top_of_the_path": {"height_A": 0.47, "from_the_axis_A": 0.26, "tilt_degrees": 131, "own_bonds_A": ["Cl–H 1.288"], "closest_contacts_A": ["Cl to H 2.19", "Cl to H 2.22", "Cl to H 2.23", "Cl to H 2.31", "H to H 1.68", "Cl to H 2.46"], "bader_charge_e": 0.0, "widening_A": {"H": 0.22}, "largest_move_of_a_sheet_atom_A": 1.53, "cell_moment_muB": 0, "gap_between_the_cells_levels_at_Γ_eV": {"r²SCAN+rVV10": 4.87, "HSE06+D3(BJ)": 5.63}, "energy_of_deforming_the_sheet_alone_eV": 1.18}, "path": {"about": "In r²SCAN+rVV10 on the quicker settings, with the smearing's entropy. Here energies count from the first image, in which the gas is already near the sheet, at about -0.09 eV from the free gas. The images include the saddles that were climbed. The others are only roughly relaxed, on springs, and can lie a few per cent over those. Of two humps that mirror each other only one was climbed.", "images_height_A": [3.75, 3.23, 2.7, 2.21, 2.09, 1.59, 1.19, 0.89, 0.47, -0.05, -0.52, -0.98, -1.48, -2.0, -2.23, -2.71, -3.22, -3.75], "images_eV": [0.0, -0.07, -0.14, -0.14, 0.02, 0.32, 0.89, 1.68, 1.86, 1.71, 1.32, 0.79, 0.25, -0.03, -0.06, -0.06, -0.02, 0.03], "images_tilt_degrees": [124, 126, 126, 128, 156, 162, 159, 151, 131, 118, 111, 106, 92, 94, 120, 127, 128, 127], "saddles": [{"height_A": 0.47, "eV": 1.86}], "other_paths_tops_eV": [2.2]}, "structures": {"about": "Cartesian positions in Å, from r²SCAN+rVV10, of the guest and then of 24 of the sheet's atoms about its way.", "cell": [[14.99, 0.0, 0.0], [-7.495, 12.982, 0.0], [0.0, 0.0, 14.0]], "empty": ["B -1.25 3.61 0.00", "N 0.00 2.95 0.00", "B 2.50 -2.89 0.00", "N 2.55 -1.47 0.00", "B 2.53 1.46 0.01", "N 3.75 0.73 0.00", "B 1.25 3.61 0.00", "N 2.51 2.88 0.00", "B 3.75 -0.72 0.00", "N -3.75 0.73 0.00", "B -2.50 -2.89 0.00", "N -1.24 -3.61 0.00", "B -3.75 -0.72 0.00", "N -2.55 -1.47 -0.01", "B -2.53 1.46 0.00", "N -2.51 2.88 0.00", "B 0.00 -2.92 0.00", "N 1.24 -3.61 0.00", "H 0.00 -1.72 0.00", "H -1.68 -0.97 -0.01", "H -1.49 0.86 0.00", "H 0.00 1.94 0.00", "H 1.49 0.86 0.01", "H 1.68 -0.97 0.01"], "well_before_the_top": ["Cl -1.09 -0.58 2.56", "H -1.80 -1.03 1.57", "B -1.25 3.61 0.01", "N 0.00 2.94 0.11", "B 2.50 -2.89 0.04", "N 2.55 -1.47 0.13", "B 2.53 1.46 0.21", "N 3.75 0.73 0.18", "B 1.25 3.61 0.13", "N 2.51 2.88 0.17", "B 3.75 -0.72 0.15", "N -3.75 0.73 -0.19", "B -2.50 -2.90 -0.19", "N -1.24 -3.61 -0.18", "B -3.76 -0.72 -0.20", "N -2.55 -1.47 -0.26", "B -2.53 1.46 -0.21", "N -2.50 2.88 -0.08", "B 0.01 -2.92 -0.19", "N 1.25 -3.61 -0.06", "H 0.01 -1.73 -0.32", "H -1.70 -0.98 -0.46", "H -1.49 0.88 -0.36", "H 0.00 1.94 0.14", "H 1.49 0.86 0.26", "H 1.68 -0.97 0.17"], "top_of_the_path": ["Cl -0.26 -0.05 0.65", "H 0.00 0.89 -0.20", "B -1.26 3.62 -0.04", "N -0.02 3.00 0.37", "B 2.50 -2.91 0.46", "N 2.59 -1.50 0.72", "B 2.64 1.55 0.86", "N 3.79 0.75 0.56", "B 1.26 3.64 0.29", "N 2.53 2.93 0.45", "B 3.78 -0.72 0.54", "N -3.76 0.73 -0.56", "B -2.50 -2.90 -0.27", "N -1.25 -3.62 -0.01", "B -3.76 -0.73 -0.54", "N -2.57 -1.51 -0.59", "B -2.56 1.51 -0.71", "N -2.49 2.88 -0.27", "B -0.07 -3.08 0.61", "N 1.24 -3.65 0.37", "H -0.18 -2.22 1.43", "H -1.70 -1.02 -0.68", "H -1.63 1.05 -1.30", "H -0.08 2.15 0.90", "H 1.76 1.07 1.49", "H 1.74 -1.01 0.91"]}, "run_times": ["r²SCAN+rVV10 relaxations of the perfect sheet's unit in VASP, at eight lattice constants (2 atoms): 412 s on 8 vCPUs (AMD EPYC).", "r²SCAN+rVV10 relaxation in VASP, with any trials of other spin states, 9 runs (72 to 74 atoms): 176 to 5,004 s each on 16 vCPUs (AMD EPYC, Intel Xeon).", "r²SCAN+rVV10 relaxation in VASP, with any trials of other spin states (2 atoms): 515 s on 8 vCPUs (AMD EPYC).", "a search for resting places and paths, by the learned potential PET-MAD-S 1.6, 2 runs (74 atoms): 829 to 1,118 s each on 8 vCPUs (AMD EPYC).", "r²SCAN+rVV10 relaxation of one image across its path, in VASP, 35 runs (74 atoms): 194 to 862 s each on 16 vCPUs (AMD EPYC, Intel Xeon).", "r²SCAN+rVV10 search for a saddle in VASP, with the guest's vibrations and any trials of other spin states there, 2 runs (74 atoms): 934 to 2,741 s each on 16 vCPUs (AMD EPYC, Intel Xeon).", "single points in VASP, with any trials of other spin states, by r²SCAN+rVV10, rev-vdW-DF2, RPBE+D3(0), 4 runs (72 to 74 atoms): 350 to 555 s each on 16 vCPUs (AMD EPYC, Intel Xeon).", "single points in VASP, with any trials of other spin states, by r²SCAN+rVV10, HSE06+D3(BJ), 4 runs (72 to 74 atoms): 269 to 324 s each on 32 vCPUs (AMD EPYC, Intel Xeon).", "single points in VASP, with any trials of other spin states, by r²SCAN+rVV10 (72 atoms): 219 s on 16 vCPUs (AMD EPYC).", "the guest's vibrations by finite differences, in r²SCAN+rVV10, in VASP (2 atoms): 434 s on 8 vCPUs (AMD EPYC).", "single points in VASP, with any trials of other spin states, by r²SCAN+rVV10, rev-vdW-DF2, RPBE+D3(0) (2 atoms): 199 s on 8 vCPUs (AMD EPYC).", "single points in VASP, with any trials of other spin states, by r²SCAN+rVV10, HSE06+D3(BJ) (2 atoms): 134 s on 8 vCPUs (Intel Xeon).", "single points in VASP, with any trials of other spin states, by r²SCAN+rVV10 (2 atoms): 54 s on 8 vCPUs (AMD EPYC)."]}